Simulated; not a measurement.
{"formula": "HgS", "space_group": "F-43m", "property": "point defect", "of": {"defect": "N on S's site"}, "method": {"name": "HSE06 supercell at one k-point, with the atoms held where r²SCAN+rVV10 left them after a search in PBEsol, and corrected for its size", "program": "VASP 6.6.1, with our DFT code for the band gap and the permittivities, and pydefect 0.10.1 for the correction", "known_error": "Only two deep acceptors' levels were checked, which were 0.06 and 0.13 eV deeper than measured; those tests had no host whose gap r²SCAN closes."}, "notes": ["Each charge's spin was chosen in PBEsol, at a k-point that splits degenerate levels, so a higher one may be the true one. Only the nearest neighbours are listed, so longer bonds may be left out.", "The remaining notes are on the crystal's structure and ground state.", "A real form can lie above another if it is made at high pressure or temperature. DFT can also misrank two forms, as r²SCAN puts rutile above anatase, and hcp Co above bcc."], "caution": "Some of these results are doubtful; see the notes after them.", "structure": {"cell": {"a": 5.895}, "sites": [["Hg", "4a", 0, 0, 0], ["S", "4c", 0.25, 0.25, 0.25]], "relaxed_in": "r²SCAN+rVV10", "starting_structure": "a measured one from the Crystallography Open Database"}, "values": {"host_band_gap_eV": 0.39, "stable_charges": null, "transition_levels": [{"charges": "+3/+2", "above_valence_band_eV": null, "below_conduction_band_eV": null}, {"charges": "+2/+1", "above_valence_band_eV": null, "below_conduction_band_eV": null}, {"charges": "+1/0", "above_valence_band_eV": null, "below_conduction_band_eV": null}]}, "ground_state": {"method": "r²SCAN+rVV10", "program": "our DFT code", "energy_above_hull_meV_per_atom": 42, "magnetic_order": "none"}, "notes_on_the_results": {"notes": ["Charges from +3 to −1 were calculated, in a supercell of 54 atoms whose images lie 12.5 Å apart. There, at one mean-value k-point, away from Γ, VASP relaxed 15 defect structures with PBEsol, and then, with r²SCAN+rVV10, the best at each charge that the defect held. A relaxation stops, often at its first step in the second functional, once it is predicted to gain under 4 meV more in the first or 8 meV in the second, and that gain is counted. One that runs out of steps may have up to 50 meV left. The size correction (after Kumagai and Oba) uses a static permittivity of 18.9, from our DFT code's perturbation theory with r²SCAN. That functional gives this crystal next to no gap, so the permittivity is a rough one, from a coarse k-mesh that avoids the points of high symmetry, and with the response to a field in HSE06.", "VASP then ran HSE06 on four of the defect's structures and on the perfect cell, with the atoms held. Those are the states that were stable in r²SCAN or might become so, and the hybrid hasn't tested any other charge. The valence-band top is the perfect cell's highest level, moved by r²SCAN's step from its k-point to the true top, and the gap of 0.4 eV is HSE06's by our DFT code. Spin–orbit coupling is left out, and may narrow that gap by up to a few tenths of an eV.", "As the Fermi level rises through the gap, the defect's charge seems to go from +3 to +2, then +1, then 0. (+3/+2) isn't settled: at a charge of +2, a further electron may well be held like the one before it, but this method can't show by how much. (+2/+1) isn't settled: at a charge of +2, a further electron may well be held like the one before it, but this method can't show by how much. (+1/0) isn't settled: at a charge of +1, a further electron may well be held like the one before it, but this method can't show by how much. It isn't known whether the defect can turn negative.", "Counting from the valence-band top, the study from r²SCAN+rVV10's energies, in the same gap, has (+3/+2) at 0.24 eV; (+2/−1) unsettled at 0.34 eV. Not all of that study's levels are settled.", "At a charge of +3, with two unpaired electrons and 82% of the atoms' spin on one N and one S, it has 1 S at 1.56 Å and 2 Hg at 2.40 to 2.48 Å, where S had 4 Hg at 2.55 Å (of which 2 Hg are now 3.47 to 4.13 Å away), and lies 1.2 Å off the site, and one S atom has moved 1.8 Å towards the defect's site.", "These further numbers aren't settled. By HSE06's own states, at +3, +2, +1 and −1, (+3/+2) lies 0.08 eV inside the conduction band, and (+2/+1) lies 0.45 eV inside the conduction band.", "In r²SCAN+rVV10 the crystal's bands meet or nearly do, so its step to the valence-band top is rough.", "The remaining notes are on the crystal's structure and ground state.", "The crystal lies 42 meV per atom above another structure of this formula, a measured one (COD 9012082) in space group P3_221.", "The ground state's bands, in r²SCAN+rVV10, touch or overlap only slightly, and that functional can close a real gap."]}, "run_times": {"this_property": ["Our DFT code, r²SCAN single point, 2 runs (2 atoms): 3 s (6×6×6 k-mesh) and 6 s (16×16×16 k-mesh) on 4 vCPUs (AMD EPYC).", "Our DFT code, r²SCAN single point with band energies, 4 runs (2 atoms): from 3 s (1,024 k-points, bands at 2 k-points) to 8 s (1,024 k-points, bands at 413 k-points) on 4 vCPUs (AMD EPYC), summing to 21 s.", "Our DFT code, HSE06 single point (2 atoms, 7×7×7 k-mesh): 6 s on 16 vCPUs (AMD EPYC).", "Our DFT code, HSE06 single point with band energies, 2 runs (2 atoms, 7×7×7 k-mesh, bands at 2 k-points): 10 to 11 s each on 16 vCPUs (AMD EPYC).", "Our DFT code, r²SCAN DFPT permittivity and Born charges with their ground state, stopped by an error (2 atoms, 6×6×6 k-mesh): 4 s on 16 vCPUs (AMD EPYC).", "Our DFT code, HSE06 DFPT permittivity and Born charges with their ground state (2 atoms, 6×6×6 k-mesh): 3.8 min on 16 vCPUs (AMD EPYC).", "Our DFT code, r²SCAN DFPT Γ-point phonons with their ground state (2 atoms, 6×6×6 k-mesh): 19 s on 4 vCPUs (AMD EPYC).", "pydefect, finite-size charge corrections, 20 runs: 2 to 3 s each on 4 vCPUs, summing to 47 s.", "Its runs, timed or not, include those on the perfect crystal, and the semilocal search for the defect's structures."]}}